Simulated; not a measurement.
{"formula": "NaVTe2", "space_group": "C2/m", "property": "orbital make-up of the electronic states", "method": {"name": "r²SCAN+rVV10, with Löwdin's projections of the states", "program": "our DFT code", "known_error": "In our tests on 61 crystals, our DFT code and VASP agreed within 0.05 eV on a centre and 1 point on a share nine times in ten, but another choice of orbitals often changes a share by 10 to 60% of itself, and typically moves a centre by 0.1 eV, or by 0.3 for an early metal's d and 0.7 for a metal's p."}, "notes": ["Our DFT code projects the states on free atoms' orbitals, made orthogonal by Löwdin's method, and our own script averages over energy, so counts and shares are approximate.", "A shell's centre is the mean energy of the middle 80% of its filled states, over all its element's atoms, and its marks are the means around their 10% and 90% points. Its count includes its share of the bonds, so a formally empty shell has one too.", "Energies are from the Fermi level, and states are counted down to −17 eV. A shell may have gaps between its marks, so its centre is a mean and needn't be a level. Weight in a distant band can pull a mark far out, and the centre too.", "Densities of states are of both spins, and are converged to about 5%, except beside narrow peaks and in dips. Those at the Fermi level are averaged over about 0.1 eV, so beside a steep edge they take in its tail.", "The rest of the states lies in shells that aren't named, such as most elements' outer s, or in no orbital, as between the atoms. Most metals' empty p shells aren't projected on, so their neighbours' counts and shares take in part of that weight.", "These states are calculated without spin–orbit coupling, which would split Te 5p.", "The remaining notes are on the crystal's structure and ground state.", "r²SCAN+rVV10 can give a metal moments that are too large, or that the real one lacks, and can choose the wrong order."], "caution": "The crystal's structure or ground state is in some doubt; see the notes after the results.", "structure": {"cell": {"a": 7.248, "b": 3.846, "c": 7.421, "beta": 90.29}, "sites": [["Na", "2a", 0, 0, 0], ["V", "2c", 0, 0, 0.5], ["Te", "4i", 0.3222, 0, 0.2908]], "relaxed_in": "r²SCAN+rVV10", "starting_structure": "a calculated one, made by putting other elements into a structure from the Materials Project or the Crystallography Open Database and relaxing it with the learned potential PET-OMat"}, "values": {"filled_shells": {"V 3d": {"electrons_per_atom": 3.8, "centre_eV": -1.46, "lower_mark_eV": -3.6, "upper_mark_eV": -0.4}, "Te 5s": {"electrons_per_atom": 1.8, "centre_eV": -10.97, "lower_mark_eV": -11.7, "upper_mark_eV": -9.6}, "Te 5p": {"electrons_per_atom": 4.7, "centre_eV": -2.59, "lower_mark_eV": -4.2, "upper_mark_eV": -1.0}}, "states_at_the_fermi_level_per_eV_per_atom": 0.25, "mean_states_per_eV_per_atom_in_ranges_from_the_fermi_level": {"−1.5 to 0 eV": 0.66, "−0.3 to 0 eV": 0.35, "0 to 0.3 eV": 0.18, "0 to 1.5 eV": 0.23}, "shares_at_the_fermi_level_percent": {"Te 5p": 51, "V 3d": 46, "the rest": 2}, "states_at_the_fermi_level_per_eV_per_atom_of_its_element": {"V 3d": 0.46, "Te 5s": 0.001, "Te 5p": 0.26}}, "ground_state": {"method": "r²SCAN+rVV10", "program": "our DFT code", "energy_above_hull_meV_per_atom": 0, "magnetic_order": "ferromagnetic", "kind_of_order_is_decided_in_this_method": false}, "notes_on_the_results": {"notes": ["Within 1.5 eV of the Fermi level the density of states, per eV and atom and averaged over about 0.1 eV, is highest (1.20) at −0.70 eV. It stays above half of that from −0.88 to −0.43 eV. Within 1.5 eV of the Fermi level it is lowest (0.003) at +0.90 eV.", "The remaining notes are on the crystal's structure and ground state.", "The crystal's relaxation began in space group P-3m1 with 4 atoms in the primitive cell, and didn't keep that symmetry.", "The magnetic order is undecided, since the lowest states are too close to rank with confidence."]}, "run_times": {"this_property": ["Our DFT code, r²SCAN+rVV10 single point with density of states (4 atoms, 605 k-points, 3,249-point k-mesh for the density of states, spin-polarised): 64 s on 16 vCPUs (Intel Xeon)."]}}